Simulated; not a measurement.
{"formula": "Zr3AuZn8", "space_group": "R3m", "property": "orbital make-up of the electronic states", "method": {"name": "r²SCAN, with Löwdin's projections of the states", "program": "our DFT code", "known_error": "In our tests on 61 crystals, our DFT code and VASP agreed within 0.05 eV on a centre and 1 point on a share nine times in ten, but another choice of orbitals often changes a share by 10 to 60% of itself, and typically moves a centre by 0.1 eV, or by 0.3 for an early metal's d and 0.7 for a metal's p."}, "notes": ["Our DFT code projects the states on free atoms' orbitals, made orthogonal by Löwdin's method, and our own script averages over energy, so counts and shares are approximate.", "A shell's centre is the mean energy of the middle 80% of its filled states, over all its element's atoms, and its marks are the means around their 10% and 90% points. Its count includes its share of the bonds, so a formally empty shell has one too.", "In our tests against measurement (in arXiv:1505.05245 and arXiv:2007.11150), r²SCAN put the d states of Zn and Cd 1.6 to 3.2 eV too high.", "Energies are from the Fermi level, and states are counted down to −12 eV, or −17 for Zr 4d and Zn 3d. A shell may have gaps between its marks, so its centre is a mean and needn't be a level. Weight in a distant band can pull a mark far out, and the centre too.", "Densities of states are of both spins, and are converged to about 5%, except beside narrow peaks and in dips. Those at the Fermi level are averaged over about 0.1 eV, so beside a steep edge they take in its tail.", "The rest of the states lies in shells that aren't named, such as most elements' outer s, or in no orbital, as between the atoms. Most metals' empty p shells aren't projected on, so their neighbours' counts and shares take in part of that weight.", "These states are calculated without spin–orbit coupling, which would split Au 5d.", "The remaining notes are on the crystal's structure and ground state.", "r²SCAN can give a metal moments that are too large, or that the real one lacks, and can choose the wrong order."], "values": {"filled_shells": {"Zr 4d": {"electrons_per_atom": 3.6, "centre_eV": -1.93, "lower_mark_eV": -6.0, "upper_mark_eV": -0.4}, "Au 5d": {"electrons_per_atom": 9.7, "centre_eV": -5.16, "lower_mark_eV": -6.3, "upper_mark_eV": -4.1}, "Zn 3d": {"electrons_per_atom": 9.9, "centre_eV": -7.75, "lower_mark_eV": -8.4, "upper_mark_eV": -7.2}}, "states_at_the_fermi_level_per_eV_per_atom": 0.51, "mean_states_per_eV_per_atom_in_ranges_from_the_fermi_level": {"−1.5 to 0 eV": 0.48, "−0.3 to 0 eV": 0.39, "0 to 0.3 eV": 0.67, "0 to 1.5 eV": 0.54}, "shares_at_the_fermi_level_percent": {"Zr 4d": 64, "Au 5d": 3, "Zn 3d": 2, "the rest": 32}, "states_at_the_fermi_level_per_eV_per_atom_of_its_element": {"Zr 4d": 1.29, "Au 5d": 0.16, "Zn 3d": 0.013}}, "structure": {"cell": {"a": 5.135, "c": 25.327}, "sites": [["Zr", "3a", 0, 0, 0], ["Zr", "3a", 0, 0, 0.1266], ["Zr", "3a", 0, 0, 0.5051], ["Au", "3a", 0, 0, 0.6279], ["Zn", "3a", 0, 0, 0.315], ["Zn", "3a", 0, 0, 0.8144], ["Zn", "9b", 0.1651, 0.8349, 0.3984], ["Zn", "9b", 0.1663, 0.8337, 0.8974]], "relaxed_in": "r²SCAN", "starting_structure": "a calculated one from the Alexandria database"}, "ground_state": {"method": "r²SCAN", "program": "our DFT code", "energy_above_hull_meV_per_atom": 53, "magnetic_order": "ferromagnetic"}, "notes_on_the_results": {"notes": ["Within 1.5 eV of the Fermi level the density of states, per eV and atom and averaged over about 0.1 eV, is highest (0.75) at +0.15 eV. Within 1.5 eV of the Fermi level it is lowest (0.36) at −0.15 eV."]}, "run_times": {"this_property": ["Our DFT code, r²SCAN single point with density of states (12 atoms, 8×8×8 k-mesh, 15×15×15 k-mesh for the density of states, spin-polarised): 2.4 min on 16 vCPUs (AMD EPYC)."]}}